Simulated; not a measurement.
{"formula": "BaSr6Mg6", "space_group": "Immm", "property": "relaxed structure and formation energy", "method": {"name": "r²SCAN", "program": "dft", "known_error": "On alloys and other crystals with few anions or none in our tests, it missed measured formation enthalpies by 0.05 eV per atom and volumes by 1.5% on average. Its competing phases and elements may have used any of our builds. Put on one zero, their energies agreed within 0.13 meV per atom in nine of ten, but about one magnetic run in fifty ended in another state."}, "notes": ["A learned potential took the relaxation's first steps, and DFT finished it. No distortion of lower symmetry was looked for, except any that an order of spins or orbitals brings, so the crystal may be unstable against one.", "The hull is built from a list of measured and predicted phases of these elements, in the same method. Most of those were relaxed by a learned potential and then loosely by DFT, which in a few left the potential's cell as it was.", "The states at the Fermi level are averaged over about 0.1 eV.", "A label such as Sr1 counts that element's sites, in the structure's order.", "The formation energy is relative to bcc Ba, fcc Sr (ferromagnetic in r²SCAN, unlike the real metal; the moments lower that metal by about 8 meV per Sr atom) and hcp Mg.", "Our list of phases has no other structure of this formula, so none was compared."], "values": {"formation_energy_eV_per_atom": 0.01, "energy_above_hull_meV_per_atom": 90, "cohesive_energy_eV_per_atom": 1.76, "band_gap_eV": 0.0, "states_at_fermi_level_per_eV_per_atom": 1.03, "unenhanced_sommerfeld_coefficient_mJ_per_K2_per_mol_of_atoms": 2.42, "density_g_per_cm3": 2.59, "volume_Å3_per_atom": 39.95, "magnetic_order": "none", "dimensions_of_bonding": 3, "is_polar": false, "nearest_neighbours_Å": {"Mg–Mg": 3.46, "Sr–Mg": 3.62, "Ba–Sr": 4.1}, "neighbours": {"Ba": "8 Sr (2 at 4.10, 4 at 4.11 and 2 at 4.21 Å)", "Sr1": "6 Mg (4 at 3.71 and 2 at 3.79 Å), 7 Sr (1 at 3.79, 2 at 4.00 and 4 at 4.45 Å) and 1 Ba at 4.21 Å", "Sr2": "6 Mg (2 at 3.62 and 4 at 3.63 Å), 5 Sr (2 at 4.00, 2 at 4.40 and 1 at 4.42 Å) and 2 Ba at 4.11 Å", "Sr3": "6 Mg (4 at 3.65 and 2 at 3.67 Å), 1 Ba at 4.10 Å and 7 Sr (1 at 4.10, 2 at 4.40 and 4 at 4.45 Å)", "Mg1": "4 Mg at 3.51 Å and 6 Sr (2 at 3.62, 2 at 3.67 and 2 at 3.79 Å)", "Mg2": "4 Mg (2 at 3.46 and 2 at 3.51 Å) and 6 Sr (2 at 3.63, 2 at 3.65 and 2 at 3.71 Å)"}, "lowest_mixture_of_other_formulas": [{"formula": "SrMg2", "space_group": "P6_3/mmc", "share_of_atoms": 0.692, "formation_energy_eV_per_atom": -0.111, "structure_is_from": "the Materials Project"}, {"formula": "BaSr17", "space_group": "C2/m", "share_of_atoms": 0.234, "formation_energy_eV_per_atom": -0.006, "structure_is_by_analogy": true}, {"formula": "Ba13Sr2", "space_group": "P-1", "share_of_atoms": 0.074, "formation_energy_eV_per_atom": -0.022, "structure_is_from": "Alexandria"}], "energy_above_that_mixture_meV_per_atom": 90}, "structure": {"cell": {"a": 6.922, "b": 12.209, "c": 12.292}, "sites": [["Ba", "2a", 0, 0, 0], ["Sr", "4g", 0, 0.3449, 0], ["Sr", "4h", 0, 0.3188, 0.5], ["Sr", "4i", 0, 0, 0.3332], ["Mg", "4j", 0.5, 0, 0.2329], ["Mg", "8k", 0.25, 0.25, 0.25]], "relaxed_in": "r²SCAN", "before_relaxation": {"source": "a calculated one from the Alexandria database", "space_group": "Immm", "cell": {"a": 6.906, "b": 12.16, "c": 12.269}, "sites": [["Ba", "2a", 0, 0, 0], ["Sr", "4g", 0, 0.3445, 0], ["Sr", "4h", 0, 0.3181, 0.5], ["Sr", "4i", 0, 0, 0.3354], ["Mg", "4j", 0.5, 0, 0.2332], ["Mg", "8k", 0.25, 0.25, 0.25]]}}, "notes_on_the_results": {"notes": ["No moments survive from a start with parallel spins."]}, "run_times": {"relaxation_and_ground_state": ["The learned potential PET-MAD, first guess at the structure, which DFT may not use (13 atoms): 13 s on 4 vCPUs (AMD EPYC).", "r²SCAN single point, 2 runs (13 atoms): 18 s (75 k-points, light settings) and 39 s (24 k-points, spin-polarised) on 4 vCPUs (AMD EPYC).", "r²SCAN single point (13 atoms, 75 k-points, spin-polarised, light settings): 8 s on 16 vCPUs (AMD EPYC).", "r²SCAN relaxation, 2 runs (13 atoms): 13 s (160 k-points, 3 steps) and 17 s (81 k-points, 5 steps) on 16 vCPUs.", "r²SCAN single point with band energies (13 atoms, 96 k-points, bands at 72 k-points): 15 s on 16 vCPUs (AMD EPYC).", "Together these used 19 vCPU-minutes."]}}